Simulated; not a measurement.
{"material": "amorphous B₅₃Ca₂₀Si₁₈Al₉ oxide", "family": "silicate glasses and oxynitrides", "design": {"base": "B", "second": "Al", "second_percent": 9, "third": "Si", "third_percent": 18, "fourth": "Ca", "fourth_percent": 20, "nitrogen": 0}, "nominal_atomic_percent": {"Al": 3.61, "B": 21.29, "Ca": 8.03, "O": 59.84, "Si": 7.23}, "method": "One cell of this glass, which learned potentials quenched from the melt and DFT then relaxed. One cell's values scatter about the glass's. Springs kept the hot anions from pairing. So fast a quench leaves more disorder than a real glass has, and the composition may really crystallise or unmix. VASP then calculated the cells in r²SCAN+rVV10 at one k-point, without spin. A cell counts as relaxed if no force is over 0.15 eV/Å. A learned potential proposes how the ions follow a strain or a field, and directions in which it slides are pinned. That can leave one cell's modulus a fifth too high. The moduli are Voigt's averages, an upper bound. Neighbours are counted within 1.32 times the cation's usual distance to its three nearest anions, and their means are over the cations. The mean bond length averages each kind of bond's median. The formation energy is from the elements' crystals and molecules, whose runs had their own cutoff and k-meshes, with no correction. The electrons' responses are plain r²SCAN's. The spectrum is of independent electrons on a finer mesh, with the empty bands raised by HSE06's shift. Tauc's line is fitted where α is 30,000 to 200,000 per cm, and no gap is given where it ends well below the cells' lowest transitions. The index is at 633 nm, from ε∞ in a finite field, with that spectrum's dispersion.", "check_against_measurements": {"summary": "Against measurements on dense films and bulk glasses of oxides and oxynitrides, this method's mean error, and its root-mean-square error in a change, were: density 1% low and 5% (45 cases); Young's modulus 18% low and 21% (29 cases); index 1% high and 3% (34 cases); dielectric constant κ 3% low and 37% (76 cases); Tauc gap 13% low and 23% (31 cases, and 1 with no value). Over amorphous materials of all sorts, they were 1% high and 2% for 50 bond lengths, and 1% high and 13% for 53 coordination numbers. No formation energy or thermal conductivity was compared.", "properties": {"density": {"bar": "met", "least_change_taken_as_resolved": "12%"}, "Young's modulus": {"bar": "missed, with an error in a change of 21% (23% among films), against a bar of 11% and 64% for predicting no change", "least_change_taken_as_resolved": "26%"}, "refractive index": {"bar": "missed, with an error in a change of 4.1% among films, against a bar of 3.5% and 19% for predicting no change", "least_change_taken_as_resolved": "7%"}, "dielectric constant κ": {"bar": "missed, with an error in a change of 37% (45% among films), against a bar of 15% and 90% for predicting no change", "least_change_taken_as_resolved": "57%"}, "Tauc gap": {"bar": "missed, with an error in a change of 23%, against a bar of 9% and 39% for predicting no change", "least_change_taken_as_resolved": "26%"}, "mean bond length": {"bar": "missed, with an error in a change of 2.7% among films, against a bar of 2% and 22% for predicting no change", "least_change_taken_as_resolved": "4%"}, "mean coordination number": {"bar": "missed, with an error in a change of 13% (15% among films), against a bar of 10% and 69% for predicting no change", "least_change_taken_as_resolved": "17%"}}}, "atoms_in_the_cell": {"Al": 4, "B": 22, "Ca": 8, "O": 61, "Si": 7}, "density_g_per_cm3": 2.387, "youngs_modulus_gpa": 48.63, "mean_coordination": 4.0, "mean_bond_length_angstrom": 1.794, "formation_energy_ev_per_atom": -2.835, "static_dielectric_constant": 5.61, "refractive_index": 1.56, "tauc_gap_ev": 6.633, "bulk_modulus_gpa": 36.923, "shear_modulus_gpa": 18.989, "electronic_dielectric_constant": 2.4, "hse06_gap_between_levels_at_gamma_ev": 5.704, "failures": [], "structure_from_the_learned_potential": {"cubic_cell_side_angstrom": 10.911, "positions_angstrom": {"Al": [[8.895, 8.237, 0.315], [6.265, 4.235, 4.919], [2.551, 5.961, 1.118], [10.634, 3.051, 8.114]], "B": [[2.302, 1.299, 1.683], [0.985, 0.296, 8.194], [6.11, 10.627, 3.968], [9.413, 8.561, 5.936], [1.941, 8.076, 10.325], [6.658, 9.882, 1.455], [8.44, 4.003, 8.741], [5.206, 8.411, 2.901], [3.933, 3.26, 7.963], [6.125, 7.602, 0.639], [7.426, 9.971, 6.7], [4.831, 4.602, 2.551], [0.621, 4.393, 10.232], [10.249, 2.358, 5.511], [0.735, 5.658, 3.409], [5.09, 9.178, 7.202], [10.23, 10.543, 0.174], [0.515, 1.79, 3.294], [0.569, 9.081, 4.53], [5.31, 5.109, 7.281], [7.117, 1.395, 1.406], [4.147, 7.778, 10.361]], "Ca": [[2.531, 5.692, 8.616], [10.672, 5.656, 6.41], [9.205, 0.384, 8.507], [3.035, 10.239, 3.935], [7.454, 6.755, 7.786], [1.859, 8.631, 7.415], [5.103, 4.552, 10.553], [3.704, 6.608, 5.279]], "O": [[0.56, 4.426, 8.848], [1.028, 8.97, 3.178], [10.755, 5.243, 4.157], [10.007, 7.906, 1.598], [7.66, 4.345, 9.885], [1.198, 7.581, 9.384], [0.353, 10.114, 0.963], [5.296, 7.592, 1.827], [5.983, 4.152, 1.886], [4.844, 4.733, 3.909], [9.253, 7.409, 6.557], [6.092, 5.481, 6.189], [7.202, 0.417, 6.913], [8.526, 4.875, 1.388], [10.071, 0.987, 10.899], [6.582, 6.25, 0.411], [5.927, 1.723, 0.746], [4.072, 1.957, 7.562], [1.741, 1.199, 2.954], [0.24, 1.857, 4.593], [1.875, 6.457, 6.6], [7.667, 4.346, 3.869], [4.202, 8.251, 6.901], [3.553, 0.791, 1.607], [8.965, 2.723, 8.66], [5.458, 8.053, 10.337], [8.805, 6.784, 10.247], [1.485, 5.106, 0.026], [8.776, 4.93, 7.847], [3.557, 3.668, 9.17], [9.365, 9.734, 10.419], [10.198, 8.719, 4.806], [10.623, 2.271, 2.307], [4.135, 0.821, 9.947], [3.666, 6.51, 10.676], [9.024, 1.785, 5.639], [4.848, 10.36, 7.845], [4.26, 4.228, 6.968], [4.254, 8.298, 3.813], [7.862, 2.388, 1.954], [10.638, 3.507, 10.828], [3.174, 8.718, 10.07], [0.496, 1.549, 8.438], [4.962, 0.09, 4.438], [1.713, 6.099, 2.725], [3.783, 4.815, 1.714], [8.726, 9.706, 6.39], [5.504, 5.632, 8.487], [7.313, 0.303, 4.314], [6.224, 9.5, 2.976], [0.155, 10.175, 8.053], [1.702, 7.865, 0.843], [7.533, 0.089, 1.497], [1.633, 1.823, 0.633], [7.251, 8.618, 0.913], [2.351, 0.034, 8.118], [6.481, 2.63, 5.57], [6.503, 8.976, 6.909], [1.483, 9.528, 5.38], [5.408, 10.134, 0.836], [10.72, 3.281, 6.386]], "Si": [[4.746, 0.618, 0.485], [3.852, 0.582, 8.374], [0.034, 2.165, 0.716], [7.447, 1.379, 5.554], [7.561, 3.958, 2.338], [0.497, 8.634, 1.691], [7.992, 5.568, 0.021]]}}, "structure_relaxed_by_dft": {"cubic_cell_side_angstrom": 10.856, "positions_angstrom": {"Al": [[8.904, 8.147, 0.315], [6.205, 4.255, 4.898], [2.555, 5.973, 1.09], [10.581, 3.057, 8.055]], "B": [[2.341, 1.285, 1.668], [0.956, 0.317, 8.173], [6.058, 10.478, 4.024], [9.36, 8.513, 5.963], [2.028, 8.114, 10.304], [6.672, 9.797, 1.442], [8.345, 3.961, 8.662], [5.103, 8.353, 2.834], [3.833, 3.24, 7.885], [6.136, 7.526, 0.619], [7.358, 9.929, 6.641], [4.808, 4.581, 2.522], [0.611, 4.432, 10.134], [10.163, 2.362, 5.454], [0.704, 5.62, 3.378], [5.037, 9.126, 7.157], [10.219, 10.473, 0.175], [0.534, 1.803, 3.263], [0.57, 9.051, 4.541], [5.228, 5.088, 7.233], [7.146, 1.351, 1.463], [4.214, 7.742, 10.271]], "Ca": [[2.506, 5.71, 8.551], [10.557, 5.649, 6.37], [9.105, 0.398, 8.497], [3.027, 10.237, 3.959], [7.339, 6.748, 7.821], [1.785, 8.626, 7.354], [5.063, 4.487, 10.487], [3.646, 6.571, 5.226]], "O": [[0.509, 4.489, 8.749], [1.04, 8.918, 3.199], [10.652, 5.225, 4.121], [10.03, 7.818, 1.584], [7.597, 4.274, 9.841], [1.248, 7.668, 9.367], [0.408, 10.052, 0.96], [5.229, 7.548, 1.751], [5.966, 4.086, 1.896], [4.796, 4.742, 3.878], [9.188, 7.414, 6.673], [6.006, 5.504, 6.154], [7.127, 0.431, 6.856], [8.523, 4.796, 1.392], [10.056, 0.975, 10.839], [6.57, 6.166, 0.446], [5.966, 1.69, 0.78], [3.95, 1.931, 7.48], [1.774, 1.22, 2.939], [0.205, 1.833, 4.549], [1.814, 6.465, 6.54], [7.628, 4.372, 3.885], [4.149, 8.187, 6.87], [3.591, 0.748, 1.612], [8.912, 2.695, 8.586], [5.545, 7.958, 10.205], [8.79, 6.693, 10.197], [1.472, 5.15, 10.838], [8.615, 4.892, 7.755], [3.473, 3.653, 9.097], [9.349, 9.657, 10.38], [10.185, 8.579, 4.846], [10.623, 2.314, 2.26], [4.179, 0.883, 9.891], [3.68, 6.487, 10.564], [8.921, 1.825, 5.575], [4.805, 10.301, 7.818], [4.178, 4.21, 6.889], [4.119, 8.226, 3.71], [7.868, 2.341, 2.047], [10.617, 3.494, 10.717], [3.273, 8.737, 10.077], [0.537, 1.594, 8.409], [4.975, 10.675, 4.716], [1.697, 6.035, 2.699], [3.776, 4.8, 1.662], [8.652, 9.685, 6.292], [5.427, 5.564, 8.455], [7.222, 0.341, 4.231], [6.121, 9.442, 2.947], [0.089, 10.177, 7.982], [1.798, 7.841, 0.88], [7.563, 0.042, 1.528], [1.687, 1.81, 0.605], [7.265, 8.52, 0.942], [2.313, 10.84, 8.188], [6.366, 2.634, 5.515], [6.456, 8.922, 6.883], [1.448, 9.603, 5.372], [5.46, 10.055, 0.747], [10.64, 3.287, 6.327]], "Si": [[4.782, 0.604, 0.475], [3.809, 0.574, 8.346], [0.085, 2.166, 0.674], [7.356, 1.396, 5.498], [7.546, 3.918, 2.367], [0.556, 8.58, 1.703], [7.971, 5.481, 0.031]]}}, "run_times": ["melt and quench on the learned potential PET-MAD-S 1.6 (with VASP's single points, to correct its pressure), 6 runs (97 to 102 atoms): 7,643 to 9,325 s each on 4 vCPUs (AMD EPYC).", "r²SCAN+rVV10 relaxation in VASP, 6 runs (97 to 102 atoms): 297 to 2,097 s each on 16 vCPUs (AMD EPYC, Intel Xeon).", "r²SCAN response to a field in VASP, 4 runs (97 to 102 atoms): 864 to 1,399 s each on 16 vCPUs (AMD EPYC, Intel Xeon).", "r²SCAN+rVV10 force constants in VASP, 4 runs (97 to 102 atoms): 444 to 633 s each on 16 vCPUs (AMD EPYC, Intel Xeon).", "r²SCAN+rVV10 elastic constants in VASP, 6 runs (97 to 102 atoms): 593 to 1,195 s each on 16 vCPUs (AMD EPYC, Intel Xeon).", "HSE06 levels in VASP, 4 runs (97 to 102 atoms): 89 to 189 s each on 16 vCPUs (AMD EPYC, Intel Xeon).", "r²SCAN optical spectrum in VASP, 4 runs (97 to 102 atoms): 472 to 707 s each on 16 vCPUs (AMD EPYC)."]}